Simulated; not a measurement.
{"formula": "VP2O7", "space_group": "P2_1/c", "property": "magnetic ground state among collinear orders", "method": {"name": "r²SCAN+U (U = 1 eV on V)", "program": "dft", "known_error": "On oxides and halides with a U in our tests, it told rightly whether a magnet has a net moment or is an antiferromagnet in 158 of 184, missed measured ordered moments by 0.3 μB on average, and gave an order to 10 of 11 that really have none. Its competing phases and elements may have used any of our builds. Put on one zero, their energies agreed within 0.13 meV per atom in nine of ten, but about one magnetic run in fifty ended in another state."}, "notes": ["The moments are spins alone, and a site's is that within a sphere whose radius is about 0.4 of its atom's shortest bond.", "A U can give moments to a compound with one d electron that really has none, as it does the metal SrVO₃, and VO₂, whose ions really pair."], "caution": "Some of these results are doubtful; see the notes after them.", "structure": {"cell": {"a": 7.163, "b": 7.968, "c": 9.375, "beta": 110.47}, "sites": [["V", "4e", 0.2236, 0.0093, 0.2544], ["P", "4e", 0.1752, 0.7036, 0.4528], ["P", "4e", 0.4271, 0.2397, 0.5557], ["O", "4e", 0.0344, 0.5816, 0.3388], ["O", "4e", 0.1404, 0.6161, 0.8986], ["O", "4e", 0.169, 0.6817, 0.6109], ["O", "4e", 0.301, 0.1914, 0.3947], ["O", "4e", 0.3138, 0.1424, 0.12], ["O", "4e", 0.3899, 0.6512, 0.4534], ["O", "4e", 0.4845, 0.5868, 0.8456]], "relaxed_in": "r²SCAN+U (U = 1 eV on V)", "starting_structure": "a calculated one from the Materials Project"}, "values": {"magnetic_order": "ferromagnetic", "kind_of_order_is_decided_in_this_method": true, "net_moment_μB_per_formula_unit": 1.0, "magnetisation_T": 0.093, "site_moments_μB": {"V": 0.81}, "list_of_orders": [{"order": "parallel spins", "energy_meV_per_magnetic_atom": 0}, {"order": "spins opposed in all of the V–V pairs at 4.73 Å, all at 4.91 Å and none at 5.10 Å", "energy_meV_per_magnetic_atom": 0.8}, {"order": "spins opposed in all of the V–V pairs at 4.73 Å, none at 4.91 Å and none at 5.10 Å", "energy_meV_per_magnetic_atom": 1.3}, {"order": "spins opposed in none of the V–V pairs at 4.73 Å, none at 4.91 Å and half at 5.10 Å", "energy_meV_per_magnetic_atom": 1.4}]}, "ground_state": {"method": "r²SCAN+U", "program": "dft", "energy_above_hull_meV_per_atom": 0}, "notes_on_the_results": {"notes": ["By their coarse meshes of k-points, the list's energies can be several meV off.", "This is the lowest state found from 15 collinear starts. The list's distances and energies, per V, are from rougher runs with fewer k-points, on the structure relaxed from parallel spins. With the full k-points, and relaxed only where that promised a gain, the best other state lies 0.8 meV per V higher. The gap depends on the magnetic order: on the k-points of the final runs in r²SCAN+U, an order with opposed spins at +0.8 meV per V has a gap about 0.3 eV wider than the given order's. The list leaves out further states, from +1.8 up.", "The electrons with a U may settle in several states, and this is the lowest that a search found in this cell."]}}